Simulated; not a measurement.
{"formula": "Ni3Mo2O8(SeO3)", "space_group": "P-1", "property": "electronic permittivity and Born charges", "method": {"name": "HSE06 perturbation theory, with the ions held, on the structure from r²SCAN+U (U = 2.4 eV on Ni and 2.7 eV on Mo), in its magnetic order", "program": "dft", "known_error": "In our tests of HSE06 on 15 magnetic insulators, beside four in which it gave no value or didn't finish, the electronic permittivity was typically 6% from the measured one, and no crystal's mean error was much over 10%, except in two compounds of Eu, whose values were 20 and 51% too high."}, "notes": ["The indices and the reflectance, at normal incidence, hold well below the gap and above the vibrations, and the polarisability is by Clausius and Mossotti's relation. A single permittivity is a mean over directions, and the single index and the reflectance follow from the mean electronic permittivity. The principal indices are listed lowest first, and the birefringence is their spread.", "Tensors have x along a and y in the plane of a and b, and a Born tensor is that of the atom at its site's listed position, with a row for each direction of the field. An element's sites are numbered in the structure's order.", "The structure's stability wasn't tested in HSE06.", "The remaining notes are on the crystal's structure and ground state.", "In our tests on oxides of divalent Mn or Ni, the gap in r²SCAN with a U was mostly too narrow, by up to 1.8 eV.", "r²SCAN+U can choose the wrong magnetic order, or give one to a crystal that really has none."], "caution": "The crystal's structure or ground state is in some doubt; see the notes after the results.", "structure": {"cell": {"a": 6.47, "b": 6.474, "c": 9.998, "alpha": 74.05, "beta": 86.36, "gamma": 84.83}, "sites": [["Ni", "2i", 0.037, 0.3052, 0.1268], ["Ni", "2i", 0.2281, 0.6858, 0.6135], ["Ni", "2i", 0.3317, 0.322, 0.8699], ["Mo", "2i", 0.1126, 0.711, 0.2331], ["Mo", "2i", 0.2146, 0.2842, 0.4993], ["Se", "2i", 0.4679, 0.8559, 0.8196], ["O", "2i", 0.0108, 0.3621, 0.9124], ["O", "2i", 0.066, 0.9871, 0.1908], ["O", "2i", 0.086, 0.3432, 0.3248], ["O", "2i", 0.1248, 0.6506, 0.4343], ["O", "2i", 0.203, 0.0079, 0.557], ["O", "2i", 0.2177, 0.3515, 0.6736], ["O", "2i", 0.2837, 0.6668, 0.816], ["O", "2i", 0.3317, 0.9944, 0.9163], ["O", "2i", 0.3543, 0.3084, 0.0713], ["O", "2i", 0.3736, 0.6702, 0.1951], ["O", "2i", 0.4706, 0.3191, 0.4436]], "relaxed_in": "r²SCAN+U (U = 2.4 eV on Ni and 2.7 eV on Mo)", "starting_structure": "a measured one from the Crystallography Open Database"}, "values": {"electronic_permittivity": 4.33, "refractive_index": 2.08, "principal_refractive_indices": [2.026, 2.077, 2.137], "birefringence": 0.112, "reflectance_below_the_gap": 0.123, "electronic_polarisability_Å3_per_formula_unit": 25.2, "electronic_permittivity_tensor": [[4.37, 0.02, 0.2], [0.02, 4.32, 0.11], [0.2, 0.11, 4.29]], "born_charges_e": [{"site": "Ni1", "mean": 2.68, "tensor": [[2.59, -0.09, 0.02], [-0.09, 2.64, 0.13], [0.05, 0.36, 2.81]]}, {"site": "Ni2", "mean": 2.37, "tensor": [[2.62, 0.37, 0.17], [0.37, 2.55, 0.13], [0.26, 0.23, 1.93]]}, {"site": "Ni3", "mean": 2.51, "tensor": [[2.47, 0, 0.19], [-0.07, 2.53, -0.2], [0.37, 0.1, 2.52]]}, {"site": "Mo1", "mean": 5.25, "tensor": [[4.97, -0.17, 0.43], [-0.24, 4.89, 0.28], [-0.03, -0.07, 5.89]]}, {"site": "Mo2", "mean": 5.1, "tensor": [[4.99, -0.04, 0.46], [-0.04, 4.98, 0.34], [-0.22, -0.22, 5.34]]}, {"site": "Se", "mean": 2.73, "tensor": [[3.07, -0.07, 0.57], [0.04, 3.07, 0.5], [1.0, 0.25, 2.06]]}, {"site": "O1", "mean": -2.41, "tensor": [[-2.14, -0.56, -1.1], [-0.43, -2.01, -0.83], [-1.03, -1.01, -3.06]]}, {"site": "O2", "mean": -1.6, "tensor": [[-0.73, 0.22, -0.03], [0.21, -3.16, 0.57], [-0.03, 0.69, -0.9]]}, {"site": "O3", "mean": -2.25, "tensor": [[-1.98, -0.03, -1.13], [-0.22, -1.74, 0.01], [-0.74, 0.14, -3.03]]}, {"site": "O4", "mean": -2.21, "tensor": [[-1.67, 0.25, -0.19], [0.25, -1.69, -0.14], [0.13, 0.12, -3.28]]}, {"site": "O5", "mean": -1.64, "tensor": [[-0.71, -0.15, -0.03], [-0.28, -3.23, 0.81], [0.03, 0.68, -0.97]]}, {"site": "O6", "mean": -2.21, "tensor": [[-1.77, -0.25, -0.1], [-0.05, -1.92, -1.0], [0.11, -0.72, -2.93]]}, {"site": "O7", "mean": -1.97, "tensor": [[-2.27, -0.72, 0.01], [-0.83, -2.25, 0.05], [-0.62, -0.57, -1.37]]}, {"site": "O8", "mean": -1.39, "tensor": [[-0.99, 0.17, 0.27], [0.63, -2.09, -0.68], [0.02, -0.05, -1.1]]}, {"site": "O9", "mean": -1.76, "tensor": [[-2.1, 0.68, -0.82], [0.24, -1.07, 0.2], [-0.56, 0.16, -2.11]]}, {"site": "O10", "mean": -1.57, "tensor": [[-3.09, 0.47, 0.52], [0.46, -0.79, -0.08], [0.56, -0.1, -0.84]]}, {"site": "O11", "mean": -1.63, "tensor": [[-3.26, -0.08, 0.77], [0.05, -0.69, -0.08], [0.68, 0, -0.94]]}]}, "ground_state": {"method": "r²SCAN+U", "program": "dft", "energy_above_hull_meV_per_atom": 0, "magnetic_order": "ferromagnetic", "kind_of_order_is_decided_in_this_method": false}, "notes_on_the_results": {"notes": ["The remaining notes are on the crystal's structure and ground state.", "The magnetic order is undecided, since the lowest states are too close to rank with confidence.", "The gap depends on the order: in r²SCAN+U and on the same k-points, another state, with opposed spins and no net moment, has a gap that is 0.14 eV wider."]}, "run_times": {"this_property": ["HSE06 single point (34 atoms, 12 k-points, spin-polarised): 80 s on 16 vCPUs (AMD EPYC).", "HSE06 DFPT permittivity and Born charges with their ground state (34 atoms, 12 k-points, further k-points of its own for the field's response, spin-polarised): 11 min on 32 vCPUs (AMD EPYC).", "Together these used 6.1 vCPU-hours."]}}